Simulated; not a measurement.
{"formula": "CsCdCl3", "space_group": "Pm-3m", "property": "lattice thermal conductivity", "of": {"temperature_K": 300}, "method": {"name": "the phonons' Boltzmann equation with three-phonon, four-phonon and isotope scattering, and wave-like tunnelling between branches, on forces from r²SCAN+rVV10", "program": "The DFT code, phono3py 4.13 and FourPhonon 1.3, with our own scripts for the force constants", "known_error": "In our tests near 300 K, some in PBEsol, crystals that were too anharmonic for this method or had imaginary modes came out at 0.3 to 4 times the measured value."}, "notes": ["The crystal is taken as perfectly ordered, and any mixing of its elements on one kind of site, as in a solid solution, would usually lower the conductivity, and greatly if their masses differ widely.", "Wavevectors q are in the reciprocal axes of the conventional cell.", "The remaining notes are on the crystal's structure and ground state.", "The gap of a halide in r²SCAN+rVV10 is typically 25 to 35% too narrow, by our tests."], "caution": "Some of these results are doubtful; see the notes after them.", "values": {"conductivity_W_per_m_K": null}, "structure": {"cell": {"a": 5.218}, "sites": [["Cs", "1a", 0, 0, 0], ["Cd", "1b", 0.5, 0.5, 0.5], ["Cl", "3c", 0, 0.5, 0.5]], "relaxed_in": "r²SCAN+rVV10", "starting_structure": "a calculated one from the Materials Project"}, "ground_state": {"method": "r²SCAN+rVV10", "program": "dft", "energy_above_hull_meV_per_atom": 0, "magnetic_order": "none"}, "notes_on_the_results": {"notes": ["The conductivity isn't settled, since at 300 K the calculated widths of its phonons are on average 11.4% of their frequencies, and we trust this perturbation theory only up to 8%. The fitted force constants give no imaginary phonon.", "The solution itself came to 1.00 W/(m K), as a mean over directions. That and the figures below may be far off, and count as no values. In our tests, crystals that were too anharmonic mostly came out at 0.4 to 0.9 times their measured conductivities, but CuI at 4 times. The force constants were fitted to the forces in 74 randomly displaced supercells, with Born charges found by perturbation theory with r²SCAN.", "The heat capacity is 1.41 MJ/(m³ K). In displacements as large as classical thermal motion's, the cubic forces are 27% of the harmonic ones. The strongest bonds set that figure, which says little of a loosely held atom. Over all the modes, most of which carry little heat, the phonons' widths are on average 11.4% of their frequencies. Four-phonon collisions make 25% of the scattering of those that carry the heat.", "Half of the heat is carried by phonons below 67 cm⁻¹, and nine tenths below 204, in a spectrum that reaches 301. Half is carried by free paths of over 2.2 nm, in modes that hold 7.3% of the heat capacity. Half is carried by phonons that are faster than 2.0 km/s, and half by those that live longer than 1.1 ps. These medians follow whichever modes still carry the heat, so more scattering can raise them.", "By frequency, in steps of 25 cm⁻¹ from zero, the shares of the heat are 15, 20, 23, 15, 10, 2, 2, 3, 6 and 4%, with 1% above 250. By branch, counted from the lowest at each wavevector, the first 6 carry 12, 10, 12, 7, 12 and 7%, and the other 9 together 39%.", "These are the 8 modes with the largest shares of the heat on this mesh of 2,197 wavevectors, each with its number of equivalent wavevectors, its frequency, speed and lifetime, and their joint share: branch 3 at q = (1/13, 1/13, 0), ×12, 26 cm⁻¹, 3.4 km/s, 9.9 ps, 3.7%; branch 3 at q = (1/13, 0, 0), ×6, 19 cm⁻¹, 3.6 km/s, 12 ps, 3.0%; branch 1 at q = (1/13, 1/13, 0), ×12, 13 cm⁻¹, 1.9 km/s, 13 ps, 1.5%; branch 1 at q = (1/13, 0, 0), ×6, 9 cm⁻¹, 1.9 km/s, 22 ps, 1.5%; branch 2 at q = (1/13, 0, 0), ×6, 9 cm⁻¹, 1.9 km/s, 22 ps, 1.5%; branch 3 at q = (1/13, 1/13, 1/13), ×8, 31 cm⁻¹, 3.3 km/s, 7.0 ps, 1.4%; branch 5 at q = (6/13, 5/13, 1/13), ×48, 64 cm⁻¹, 2.3 km/s, 2.9 ps, 1.3%; branch 3 at q = (2/13, 1/13, 0), ×24, 38 cm⁻¹, 2.6 km/s, 3.8 ps, 1.2%. The modes nearest Γ also stand for the longer waves that the mesh misses, so their shares, and those of the lowest frequencies, depend on the mesh. The four-phonon rates are sampled at random, so the lifetime and share of a mode that is scattered mostly that way can be far off.", "It would be 33% higher without four-phonon scattering, the same with one isotope of each element, and the same by relaxation times. Tunnelling between modes gives 22% of it, or 0.22 W/(m K), which is left out of the shares of the heat above. Our own correction for the longest sound waves, which phono3py's mesh samples poorly, gives 4% of the conductivity. In grains of 100 nm, whose walls scatter every phonon, it is 0.95 W/(m K), or 95% as much. That includes 0.22 W/(m K) of tunnelling, which was calculated again with the walls' scattering added to the modes' widths. Of the heat in those grains, tunnelling aside, half is carried below 70 cm⁻¹ and nine tenths below 207, and the lowest three branches carry 31%. Tunnelling isn't calculated again for the mean values without four-phonon scattering and with one isotope of each element, but is held at 0.22 W/(m K).", "By the fitted force constants, the lowest optical mode at Γ is 55 cm⁻¹, with 50% of its kinetic energy on Cs and 44% on Cd; and the lowest mode of the waves that double the cell, at R, is 34 cm⁻¹, with 100% of its kinetic energy on Cl. Under 40 cm⁻¹ the fit can be off by tens of cm⁻¹, and can hide a weak instability. A mode can be low because its atoms are heavy, so these shares needn't show which atom is held most loosely.", "At 300 K its phonons are strongly damped. Heat then also shifts their frequencies, which is left out, and can change the value by a third or more.", "A separate calculation of its harmonic spectrum, by frozen waves, found no imaginary mode at its own wavevectors."]}, "run_times": {"this_property": ["Drawing of randomly displaced supercells: 1 s on 4 vCPUs (AMD EPYC).", "r²SCAN+rVV10 single point, 72 runs: from 7 s (20 atoms, 4 k-points) to 32 s (25 atoms, 9 k-points) on 4 vCPUs, summing to 17 min.", "r²SCAN+rVV10 single point, 6 runs (30 atoms): from 5 s (2×2×2 k-mesh) to 11 s (12 k-points) on 16 vCPUs (AMD EPYC), summing to 47 s.", "r²SCAN DFPT permittivity and Born charges with their ground state (5 atoms, 54 k-points, further k-points of its own for the field's response): 15 s on 4 vCPUs (AMD EPYC).", "phono3py and FourPhonon, phonon Boltzmann transport with three-phonon scattering and randomly sampled four-phonon processes, after a fit of force constants to given forces (5 atoms, 2,197 three-phonon q-points): 67 s on 16 vCPUs (Intel Xeon).", "Together these used 99 vCPU-minutes."]}}